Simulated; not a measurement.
{"formula": "Ca2CeZrAs4", "space_group": "P2/m", "property": "band gap", "method": {"name": "HSE06, without phonons or spin–orbit coupling, but for the values that name the coupling", "program": "dft", "known_error": "In our three tests on gaps that end in an empty f level, HSE06 without spin–orbit coupling lay 0 to 1.1 eV above the measured optical gap."}, "notes": ["The change that spin–orbit coupling makes to the gap is from HSE06 made self-consistent with it.", "The remaining notes are on the crystal's structure and ground state.", "r²SCAN leaves the 4f electron of trivalent Ce at the Fermi level, which can make an insulator a metal. A partly filled 4f shell has several states in r²SCAN, and a calculation can end in one that is up to 0.1 eV per atom above the lowest."], "caution": "The crystal's structure or ground state is in some doubt; see the notes after the results.", "values": {"band_gap_eV": 0.3, "gap_type": "direct", "valence_top_at": "Γ", "conduction_bottom_at": "Γ", "least_direct_gap_eV": 0.3, "band_gap_with_spin_orbit_eV": 0.25, "least_direct_gap_with_spin_orbit_eV": 0.25}, "structure": {"cell": {"a": 7.114, "b": 4.108, "c": 7.194, "beta": 109.05}, "sites": [["Ca", "1a", 0, 0, 0], ["Ca", "1e", 0.5, 0.5, 0], ["Ce", "1f", 0, 0.5, 0.5], ["Zr", "1g", 0.5, 0, 0.5], ["As", "2m", 0.2556, 0, 0.7316], ["As", "2n", 0.2674, 0.5, 0.2728]], "relaxed_in": "r²SCAN", "starting_structure": "a calculated one from the Alexandria database"}, "ground_state": {"method": "r²SCAN", "program": "dft", "energy_above_hull_meV_per_atom": 13, "band_gap_eV": 0.28, "magnetic_order": "none"}, "notes_on_the_results": {"notes": ["The remaining notes are on the crystal's structure and ground state.", "Its Ce comes out tetravalent, with no moment, which is doubtful in a compound without N, O, F or Cl: in our tests Ce was trivalent in all 30 such compounds that had a gap and a measured structure, though most of their formulas ask for that. So the real crystal, if it exists, may have moments on Ce, and then a narrower gap or none, whatever the method's usual error."]}, "run_times": {"this_property": ["HSE06 single point with band energies, 5 runs (8 atoms): from 84 s (80 k-points, bands at 5 k-points) to 2.5 min (80 k-points, bands at 6 k-points) on 16 vCPUs, summing to 8.8 min.", "r²SCAN+SOC single point with band energies (8 atoms, 54 k-points, with a search for the band edges over many further k-points): 11 s on 16 vCPUs (AMD EPYC).", "HSE06+SOC single point (8 atoms, 48 k-points): 9.1 min on 16 vCPUs (Intel Xeon).", "HSE06+SOC single point with band energies, 2 runs (8 atoms, 48 k-points, bands at 5 k-points): 8.9 to 15 min each on 16 vCPUs.", "Together these used 11 vCPU-hours."]}}